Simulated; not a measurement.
{"formula": "Zr3NbN3", "space_group": "Cmcm", "property": "relaxed structure and formation energy", "method": {"name": "r²SCAN", "program": "dft", "known_error": "On compounds other than oxides and halides in our tests, it missed measured formation enthalpies by 0.06 eV per atom and volumes by 1.6% on average. Its competing phases and elements may have used any of our builds. Put on one zero, their energies agreed within 0.13 meV per atom in nine of ten, but about one magnetic run in fifty ended in another state."}, "notes": ["A learned potential took the relaxation's first steps, and DFT finished it. No distortion of lower symmetry was looked for, except any that an order of spins or orbitals brings, so the crystal may be unstable against one.", "The hull is built from a list of measured and predicted phases of these elements, in the same method. Most of those were relaxed by a learned potential and then loosely by DFT, which in a few left the potential's cell as it was.", "In our tests the cohesive energies of 22 transition metals missed by 0.4 eV per atom on average, and a compound carries its elements' errors in proportion.", "The states at the Fermi level are averaged over about 0.1 eV.", "A label such as Zr1 counts that element's sites, in the structure's order.", "The formation energy is relative to ω-Zr (lower in r²SCAN than its usual form), bcc Nb and N₂ molecules.", "Our list of phases has no other structure of this formula, so none was compared."], "values": {"formation_energy_eV_per_atom": -1.596, "energy_above_hull_meV_per_atom": 78, "cohesive_energy_eV_per_atom": 7.01, "band_gap_eV": 0.0, "states_at_fermi_level_per_eV_per_atom": 0.48, "unenhanced_sommerfeld_coefficient_mJ_per_K2_per_mol_of_atoms": 1.14, "density_g_per_cm3": 7.3, "volume_Å3_per_atom": 13.28, "magnetic_order": "none", "dimensions_of_bonding": 3, "is_polar": false, "nearest_neighbours_Å": {"Nb–N": 2.15, "Zr–N": 2.23}, "neighbours": {"Zr1": "5 N (1 at 2.23, 2 at 2.24 and 2 at 2.31 Å), 10 Zr at 3.15 to 3.26 Å and 2 Nb at 3.19 Å", "Zr2": "5 N (1 at 2.27, 2 at 2.29 and 2 at 2.31 Å), 4 Nb (2 at 3.14, 1 at 3.15 and 1 at 3.20 Å) and 8 Zr at 3.15 to 3.26 Å", "Nb": "3 N (1 at 2.15 and 2 at 2.18 Å), 10 Zr at 3.14 to 3.20 Å and 2 Nb at 3.43 Å", "N1": "1 Nb at 2.15 Å and 5 Zr (1 at 2.23, 2 at 2.29 and 2 at 2.31 Å)", "N2": "1 Nb at 2.18 Å and 5 Zr at 2.24 to 2.31 Å"}, "lowest_mixture_of_other_formulas": [{"formula": "ZrN", "space_group": "P6_3/mmc", "share_of_atoms": 0.857, "formation_energy_eV_per_atom": -1.953, "structure_is_from": "our own calculations"}, {"formula": "Nb", "share_of_atoms": 0.143}], "energy_above_that_mixture_meV_per_atom": 78}, "structure": {"cell": {"a": 8.821, "b": 9.109, "c": 4.628}, "sites": [["Zr", "4c", 0, 0.1194, 0.25], ["Zr", "8g", 0.2401, 0.376, 0.25], ["Nb", "4c", 0, 0.6389, 0.25], ["N", "4c", 0, 0.8746, 0.25], ["N", "8g", 0.2466, 0.6251, 0.25]], "relaxed_in": "r²SCAN", "before_relaxation": {"source": "a calculated one from the Alexandria database", "space_group": "Cmcm", "cell": {"a": 8.928, "b": 9.124, "c": 4.649}, "sites": [["Zr", "4c", 0, 0.1201, 0.25], ["Zr", "8g", 0.2446, 0.3753, 0.25], ["Nb", "4c", 0, 0.633, 0.25], ["N", "4c", 0, 0.8736, 0.25], ["N", "8g", 0.2465, 0.6248, 0.25]]}}, "notes_on_the_results": {"notes": ["Through its 5 N, Zr1 shares edges with 8 Zr, and corners with 4 Zr (Zr–N–Zr 88 to 177°) and 5 Nb. Through its 5 N, Zr2 shares edges with 7 Zr and 1 Nb, and corners with 6 Zr (Zr–N–Zr 88 to 179°) and 3 Nb. Through its 3 N, Nb shares edges with 2 Zr, and corners with 11 Zr.", "The ZrN in the mixture lies 16 meV per atom below a measured form, which is in space group Fm-3m (COD 1538058).", "No lower state came from starting with parallel or opposed spins."]}, "run_times": {"relaxation_and_ground_state": ["The learned potential PET-MAD, first guess at the structure, which DFT may not use (14 atoms): 17 s on 4 vCPUs (AMD EPYC).", "r²SCAN single point, 7 runs (14 atoms): from 16 s (48 k-points, spin-polarised) to 40 s (160 k-points, spin-polarised, light settings) on 4 vCPUs (Intel Xeon), summing to 3.2 min.", "r²SCAN single point, 5 runs: from 7 s (14 atoms, 512 k-points) to 37 s (28 atoms, 100 k-points, spin-polarised, light settings) on 16 vCPUs, summing to 1.7 min.", "r²SCAN relaxation, 2 runs (14 atoms, 6 steps): 10 s (200 k-points) and 18 s (512 k-points) on 16 vCPUs (AMD EPYC).", "r²SCAN single point with band energies (14 atoms, 216 k-points, bands at 197 k-points): 8 s on 16 vCPUs (AMD EPYC).", "Together these used 50 vCPU-minutes."]}}